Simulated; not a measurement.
{"formula": "CuAu", "space_group": "P4/mmm", "property": "phonon spectrum", "method": {"name": "harmonic phonons by finite displacements in r²SCAN", "program": "Our DFT code for the forces and phonopy 4.13 for the interpolation, with our own scripts for the force constants and sums", "known_error": "In our tests of r²SCAN, 11 of 136 crystals with a measured structure had an imaginary mode, and in 7 crystals whose lowest mode was at 20i to 73i cm⁻¹, VASP's lay within 9 cm⁻¹ of it."}, "notes": ["The force constants are from frozen waves at 10 distinct wavevectors, on a superlattice that is at least 10 Å across. The softest waves were calculated again with more k-points.", "The electrons are smeared by 0.15 eV, which weakens any anomaly that comes from the Fermi surface.", "The zone's boundary is listed only where a wave doubles the cell.", "In a metal an imaginary mode can depend on the functional: in our test on a compound without moments, one of about 70i cm⁻¹ in r²SCAN was a real 75 in PBEsol.", "The k-points can move a metal's low modes far: in our tests a denser mesh raised one by half in one metal, and made a large imaginary one real in another.", "The dispersion's lines are in the reciprocal axes of the conventional cell, and run from Γ up to the wave that doubles the primitive cell. A point with * is interpolated, which is least sure for the lowest branches, and can make a real mode imaginary.", "A negative frequency is an imaginary one.", "The values leave out spin–orbit coupling."], "caution": "Some of these results are doubtful; see the notes after them.", "values": {"has_imaginary_modes": true, "most_imaginary_frequency_cm-1": -18, "most_imaginary_at": "R", "highest_frequency_cm-1": 202, "optical_frequencies_at_gamma_cm-1": [149, 149, 193], "frequencies_at_zone_boundary_cm-1": {"R": [-18, 73, 90, 127, 177, 202], "Z": [70, 70, 105, 131, 131, 179], "X": [71, 80, 132, 145, 153, 166], "A": [74, 131, 131, 138, 138, 165], "M": [81, 85, 85, 159, 181, 181]}, "dispersion_cm-1": {"(ζ, 0, 0)": {"ζ = 0": [0, 0, 0, 149, 149, 193], "ζ = 1/8*": [25, 30, 51, 147, 149, 190], "ζ = 1/4*": [47, 56, 97, 141, 150, 181], "ζ = 3/8*": [64, 73, 131, 135, 153, 171], "ζ = 1/2": [71, 80, 132, 145, 153, 166]}, "(ζ, ζ, 0)": {"ζ = 0": [0, 0, 0, 149, 149, 193], "ζ = 1/8*": [29, 41, 72, 143, 151, 187], "ζ = 1/4": [58, 69, 107, 147, 160, 173], "ζ = 3/8*": [78, 80, 94, 162, 172, 174], "ζ = 1/2": [81, 85, 85, 159, 181, 181]}, "(0, 0, ζ)": {"ζ = 0": [0, 0, 0, 149, 149, 193], "ζ = 1/8*": [24, 24, 37, 147, 147, 192], "ζ = 1/4*": [46, 46, 70, 142, 142, 188], "ζ = 3/8*": [63, 63, 95, 135, 135, 183], "ζ = 1/2": [70, 70, 105, 131, 131, 179]}}, "density_of_states": {"bin_width_cm-1": 20, "percent_of_modes": [0, 3, 9, 15, 12, 9, 9, 17, 15, 10, 0], "percent_imaginary": 0.1}, "mean_frequency_cm-1": null, "zero_point_energy_meV_per_atom": null, "vibrational_entropy_J_per_K_mol_atoms": null, "isochoric_heat_capacity_J_per_K_mol_atoms": null}, "structure": {"cell": {"a": 2.864, "c": 3.543}, "sites": [["Cu", "1a", 0, 0, 0], ["Au", "1d", 0.5, 0.5, 0.5]], "relaxed_in": "r²SCAN", "starting_structure": "a measured one from the Crystallography Open Database"}, "ground_state": {"method": "r²SCAN", "program": "our DFT code", "energy_above_hull_meV_per_atom": 0, "magnetic_order": "none"}, "notes_on_the_results": {"notes": ["There are imaginary modes at 1 of the 10 wavevectors that were calculated. The lowest calculated mode is 18i cm⁻¹ at R. It has 71% of its kinetic energy on Au and 29% on Cu. Cu moves furthest. So the crystal, as calculated, would probably distort at 0 K, unless zero-point motion prevents it. Heat can make such a structure stable, which harmonic phonons can't show.", "The sums over the modes don't count as values, since they need every mode to be real. With every imaginary mode taken as a real one of the same size, the sums over the zone give a mean frequency of 119 cm⁻¹, a zero-point energy of 22.0 meV per atom, and at 298 K an entropy of 41.9 and a heat capacity of 24.2 J/(K·mol of atoms)."]}, "run_times": {"this_property": ["Our DFT code, r²SCAN single point, 2 runs (2 atoms): 13 s (7,840 k-points) and 38 s (16,384 k-points) on 4 vCPUs (Intel Xeon).", "Our DFT code, r²SCAN single point, 18 runs: from 26 s (4 atoms, 3,920 k-points) to 3.2 min (8 atoms, 1,960 k-points) on 16 vCPUs, summing to 19 min.", "phonopy, phonon spectrum and thermal properties from given force constants (2 atoms): 2 s on 4 vCPUs (AMD EPYC).", "phonopy, phonon density of states from given force constants (2 atoms): 1 s on 4 vCPUs (AMD EPYC).", "phonopy, phonon dispersion from given force constants (2 atoms): 1 s on 4 vCPUs (AMD EPYC).", "Together these used 5.2 vCPU-hours."]}}